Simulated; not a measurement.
{"formula": "Ag3Pd3Se8", "space_group": "R-3m", "property": "Bader charges", "method": {"name": "r²SCAN, with Bader's analysis of the density", "program": "our DFT code", "known_error": "In our tests on over 100 crystals, our DFT code's and VASP's mean charges of an element differed by 0.01 e in the median, and by about 0.3 e at most, in perchlorates, where our DFT code's match a calculation with all the electrons."}, "notes": ["Sites are numbered by element in the order of the structure's list, and are given only where an element's atoms differ by 0.05 e or more.", "A Bader charge is not an oxidation state: in a salt it's usually smaller, and in an alloy it also counts how the atoms share the space.", "Our own script averages the atoms' charges, and gives any maximum of the density on a bond between two like atoms of a non-metal or metalloid to those atoms.", "Electrons between the atoms, as in an electride, count as an atom's unless the density has a maximum there."], "structure": {"cell": {"a": 7.646, "c": 18.784}, "sites": [["Ag", "3a", 0, 0, 0], ["Ag", "6c", 0, 0, 0.3764], ["Pd", "9d", 0.5, 0, 0.5], ["Se", "6c", 0, 0, 0.2358], ["Se", "18h", 0.1514, 0.8486, 0.093]], "relaxed_in": "r²SCAN", "starting_structure": "a calculated one from the Alexandria database"}, "values": {"mean_charges_e": {"Ag": 0.36, "Pd": 0.34, "Se": -0.26}, "charges_of_unlike_sites_e": {"Ag1": 0.43, "Ag2": 0.33}, "mean_basin_volumes_Å3": {"Ag": 21.6, "Pd": 16.0, "Se": 25.5}}, "ground_state": {"method": "r²SCAN", "program": "our DFT code", "energy_above_hull_meV_per_atom": 75, "magnetic_order": "none"}, "run_times": {"this_property": ["Our DFT code, r²SCAN single point with Bader charges (14 atoms, 7×7×7 k-mesh): 23 s on 16 vCPUs (Intel Xeon)."]}}